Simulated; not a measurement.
{"formula": "LaRh(BO3)2", "space_group": "R-3", "property": "elastic stiffness", "method": {"name": "r²SCAN, from the stresses under strains of about 1% with the atoms relaxed, at 0 K", "program": "dft", "known_error": "In our tests of r²SCAN on semiconductors and insulators without moments, the bulk modulus was typically 6% from the measured one (167 crystals), and the shear modulus 4%, mostly too high (57)."}, "notes": ["The constants are the independent ones, in Voigt's notation, with x along a and y in the plane of a and b.", "The first three moduli are a polycrystal's, as Hill's means of Reuss's and Voigt's bounds, and they give the sound speeds and the Debye temperature. The hydrostatic bulk modulus is a single crystal's, in the limit of zero pressure. The minimum conductivity is Cahill's estimate of what vibrations alone would carry in the same solid fully disordered, at high temperature, and isn't the crystal's.", "An elastically stable crystal can still have unstable vibrations.", "The remaining notes are on the crystal's structure and ground state.", "In our tests on compounds of Rh, Ir, Pd, Pt or Au with oxygen or a halogen, the gap in r²SCAN was typically 30 to 50% narrower than HSE06's, which may itself be too wide."], "caution": "Some of these results are doubtful; see the notes after them.", "values": {"bulk_modulus_GPa": 164, "shear_modulus_GPa": 46.6, "young_modulus_GPa": 128, "poisson_ratio": 0.37, "elastically_stable": true, "elastic_constants_GPa": {"C11": 287, "C12": 140, "C13": 126, "C33": 174, "C44": 48.3, "C14": 32.6, "C15": -20.1}, "density_g_per_cm3": 5.27, "hydrostatic_bulk_modulus_GPa": 157, "bulk_modulus_bounds_GPa": [157, 170], "shear_modulus_bounds_GPa": [35.4, 57.7], "universal_anisotropy_index": 3.2, "bulk_over_shear_modulus": 3.51, "young_moduli_along_x_y_z_GPa": [127, 127, 100], "linear_compressibilities_along_x_y_z_per_TPa": [1.13, 1.13, 4.1], "longitudinal_sound_speed_km_per_s": 6.55, "transverse_sound_speed_km_per_s": 2.97, "mean_sound_speed_km_per_s": 3.35, "debye_temperature_K": 444, "minimum_lattice_thermal_conductivity_W_per_m_K": 1.4}, "structure": {"cell": {"a": 4.892, "c": 16.406}, "sites": [["La", "3a", 0, 0, 0], ["Rh", "3b", 0, 0, 0.5], ["B", "6c", 0, 0, 0.2349], ["O", "18f", 0.0381, 0.2979, 0.2398]], "relaxed_in": "r²SCAN", "starting_structure": "a calculated one from the Alexandria database"}, "ground_state": {"method": "r²SCAN", "program": "dft", "energy_above_hull_meV_per_atom": 43, "magnetic_order": "none"}, "notes_on_the_results": {"notes": ["The crystal is so anisotropic that its polycrystal's shear modulus, and what follows from that, is only a rough guide."]}, "run_times": {"this_property": ["r²SCAN relaxation in a fixed cell for the elastic constants, 5 runs (10 atoms, 196 k-points): from 5 s (1 step) to 15 s (4 steps) on 16 vCPUs (AMD EPYC), summing to 57 s."]}}